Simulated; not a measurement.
{"formula": "La2SiO5", "space_group": "C2/c", "property": "spin–orbit splittings at the band edges", "method": {"name": "r²SCAN with spin–orbit coupling", "program": "dft", "known_error": "In our tests on 11 semiconductors with no atom heavier than tellurium, r²SCAN's split-off energies were typically 5% under the measured ones (in Carrier and Wei, arXiv:cond-mat/0403409), while its gaps are usually too narrow, and its spin splittings have had only one test against measurement (Sakano et al., arXiv:1205.3005)."}, "notes": ["The bands, and so the gap, were made self-consistent with spin–orbit coupling, with no atom moved.", "The crystal has an inversion, which with time reversal keeps every level twofold, so no band's spins are split.", "The remaining notes are on the crystal's structure and ground state.", "The gap in r²SCAN is typically 20 to 30% too narrow, by our tests."], "caution": "The crystal's structure or ground state is in some doubt; see the notes after the results.", "values": {"r²SCAN_gap_without_the_coupling_eV": 4.5, "r²SCAN_gap_with_the_coupling_eV": 4.5, "valence_top_at": "Γ", "conduction_bottom_at": "Γ", "valence_spin_splitting_meV": 0, "valence_spin_splitting_coefficient_α_eV_Å": 0, "conduction_spin_splitting_meV": 0, "conduction_spin_splitting_coefficient_α_eV_Å": 0}, "measured": ["Measured on La2SiO5 (P21/c): optical gap 4.94 eV (undoped, indirect-allowed Tauc plot, diffuse reflectance)."], "structure": {"cell": {"a": 11.433, "b": 11.853, "c": 11.655, "beta": 98.8}, "sites": [["La", "8f", 0.0253, 0.1383, 0.4294], ["La", "8f", 0.1411, 0.3571, 0.9302], ["La", "8f", 0.1915, 0.3327, 0.2575], ["Si", "4e", 0, 0.8725, 0.25], ["Si", "8f", 0.1683, 0.4023, 0.5595], ["O", "4e", 0, 0.248, 0.25], ["O", "8f", 0.0217, 0.0514, 0.637], ["O", "8f", 0.0595, 0.3123, 0.5389], ["O", "8f", 0.1155, 0.2077, 0.7898], ["O", "8f", 0.1293, 0.4818, 0.1197], ["O", "8f", 0.1659, 0.22, 0.0767], ["O", "8f", 0.2047, 0.4439, 0.4344], ["O", "8f", 0.2159, 0.1567, 0.3661]], "relaxed_in": "r²SCAN", "starting_structure": "a calculated one from the Materials Project"}, "ground_state": {"method": "r²SCAN", "program": "dft", "energy_above_hull_meV_per_atom": 76, "magnetic_order": "none"}, "notes_on_the_results": {"notes": ["Without the coupling, neither edge is a threefold level that lies clear of the other bands, so no split-off energy is given.", "The remaining notes are on the crystal's structure and ground state.", "The crystal lies 76 meV per atom above another structure of this formula, one from the Materials Project in space group P2_1/c."]}, "run_times": {"this_property": ["r²SCAN+SOC single point with band energies (48 atoms, 16 k-points, with a search for the band edges over many further k-points): 83 s on 16 vCPUs (AMD EPYC)."]}}